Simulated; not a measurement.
{"formula": "Tl2MnGeF6", "space_group": "Fm-3m", "property": "band gap", "method": {"name": "HSE06, without phonons or spin–orbit coupling, but for the values that name the coupling", "program": "dft", "known_error": "In our tests on 44 magnetic insulators of 3d metals, HSE06 missed the measured gap, mostly an edge of absorption, by 0.7 eV on average, and was usually too wide."}, "notes": ["Whether the gap is direct is judged in the zone of the magnetic cell, which is twice as large as the crystal's primitive cell and folds its bands.", "Excitations within a partly filled d shell can absorb light far below this gap.", "That is with the moments along c, and is only an estimate, since a magnet's band edges may be other states in the two methods.", "The remaining notes are on the crystal's structure and ground state.", "r²SCAN+U can choose the wrong magnetic order, or give one to a crystal that really has none."], "structure": {"cell": {"a": 8.67}, "sites": [["Tl", "8c", 0.25, 0.25, 0.25], ["Mn", "4a", 0, 0, 0], ["Ge", "4b", 0.5, 0.5, 0.5], ["F", "24e", 0.2434, 0, 0]], "relaxed_in": "r²SCAN+U (U = 1.7 eV on Mn)", "starting_structure": "a calculated one from the Open Quantum Materials Database"}, "values": {"band_gap_eV": 3.44, "gap_type": "indirect", "least_direct_gap_eV": 3.61, "band_gap_with_spin_orbit_eV": 3.21, "sizes_of_the_largest_moments_within_atomic_spheres_μB": {"Mn": 4.25}}, "ground_state": {"method": "r²SCAN+U", "program": "dft", "energy_above_hull_meV_per_atom": 139, "band_gap_eV": 2.62, "band_gap_with_spin_orbit_eV": 2.39, "magnetic_order": "antiferromagnetic"}, "notes_on_the_results": {"notes": ["The gap with spin–orbit coupling is HSE06's, less the 0.23 eV that the coupling takes from the gap in r²SCAN+U on this structure."]}, "run_times": {"this_property": ["HSE06 single point with band energies (20 atoms, 25 k-points, bands at 4 k-points, spin-polarised): 48 s on 16 vCPUs (Intel Xeon)."]}}